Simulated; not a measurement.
{"formula": "BaRu2O6", "space_group": "P-31m", "property": "dielectric response", "method": {"name": "PBEsol+U (U = 3.5 eV on Ru) perturbation theory, at 0 K, in its magnetic order and averaged over that order's domains", "program": "dft", "known_error": "In our tests of PBEsol on magnetic insulators, nearly all with a U, the electronic permittivity was typically 17% above the measured one (17 crystals, whose mean errors ran from 5 to 40%), and the static one typically 15% off, mostly too high, and at worst by about 43% (19, many measured at room temperature), but no tested crystal had a moment on a 4d or 5d metal."}, "notes": ["The indices and the reflectance, at normal incidence, hold well below the gap and above the vibrations, and the polarisability is by Clausius and Mossotti's relation. A single permittivity is a mean over directions, and the single index and the reflectance follow from the mean electronic permittivity. The principal indices are listed lowest first, and the birefringence is their spread.", "Tensors have x along a and y in the plane of a and b, and a Born tensor is that of the atom at its site's listed position, with a row for each direction of the field.", "The listed frequencies are harmonic, at Γ and transverse, with each degenerate set given once. Stability away from Γ wasn't calculated.", "The remaining notes are on the crystal's structure and ground state.", "r²SCAN can choose the wrong magnetic order, or give one to a crystal that really has none."], "caution": "Some of these results are doubtful; see the notes after them.", "values": {"static_permittivity": 18.9, "electronic_permittivity": 8.01, "ionic_permittivity": 10.9, "refractive_index": 2.83, "principal_refractive_indices": [2.034, 3.155, 3.155], "birefringence": 1.12, "reflectance_below_the_gap": 0.228, "electronic_polarisability_Å3_per_formula_unit": 22.1, "static_permittivity_tensor": [[22.4, 0, 0], [0, 22.4, 0], [0, 0, 11.7]], "electronic_permittivity_tensor": [[9.95, 0, 0], [0, 9.95, 0], [0, 0, 4.14]], "born_charges_e": [{"site": "Ba", "mean": 3.1, "tensor": [[2.6, 0, 0], [0, 2.6, 0], [0, 0, 4.08]]}, {"site": "Ru", "mean": 5.76, "tensor": [[7.39, 0, 0], [0, 7.39, 0], [0, 0, 2.49]]}, {"site": "O", "mean": -2.43, "tensor": [[-1.39, 0, -0.57], [0, -4.41, 0], [-0.66, 0, -1.51]]}], "infrared_active_frequencies_cm-1": [92, 102, 232, 300, 481, 495, 539], "permittivity_that_each_adds": [2.3, 2.0, 0.08, 0.91, 4.86, 0.25, 0.45], "other_optical_frequencies_cm-1": [180, 205, 303, 331, 492, 546, 573, 639, 647], "highest_polar_longitudinal_frequency_cm-1": 648}, "structure": {"cell": {"a": 5.248, "c": 5.636}, "sites": [["Ba", "1a", 0, 0, 0], ["Ru", "2d", "1/3", "2/3", 0.5], ["O", "6k", 0.385, 0, 0.3123]], "relaxed_in": "r²SCAN", "starting_structure": "a calculated one from the Open Quantum Materials Database"}, "ground_state": {"method": "r²SCAN", "program": "dft", "energy_above_hull_meV_per_atom": 0, "magnetic_order": "antiferromagnetic"}, "notes_on_the_results": {"notes": ["Perturbation theory here doesn't take r²SCAN with spin, so the crystal was relaxed again in PBEsol+U, with a U of 3.5 eV on Ru. These results are for that crystal, and the structure that is given is the one from which it began. The new cell is 1.6% smaller, and its gap on the k-mesh is 1.16 eV.", "Of the 10.9 that the ions add to the mean permittivity, 4.86 comes from the vibration at 481 cm⁻¹ (kinetic energy 79% O and 21% Ru), 2.30 from that at 92 cm⁻¹ (68% Ba, 21% Ru and 11% O) and 2.00 from that at 102 cm⁻¹ (60% Ba, 29% O and 12% Ru). The polar vibrations' mean frequency, weighted by what each adds and taken over inverse squares, is 147 cm⁻¹.", "The lowest optical vibration's kinetic energy is 68% Ba, 21% Ru and 11% O, and the highest one's 100% O.", "With so narrow a gap the electronic permittivity can be far off.", "Whether it has a gap depends on its magnetic state, since it is a metal in at least one other that was tried.", "The structure's symmetry forbids piezoelectricity.", "The remaining notes are on the crystal's structure and ground state.", "Without a U, the gap in r²SCAN of a compound with moments on an open d shell can be several times too narrow.", "The ground state leaves out spin–orbit coupling, which is strong on Ru, and can change or remove the moments, and with them the order and any gap."]}, "run_times": {"this_property": ["PBEsol+U single point (9 atoms, 60 k-points, spin-polarised): 22 s on 4 vCPUs (Intel Xeon).", "PBEsol+U relaxation (9 atoms, 60 k-points, spin-polarised, 7 steps): 64 s on 4 vCPUs (AMD EPYC).", "PBEsol+U relaxation (9 atoms, 300 k-points, spin-polarised, 2 steps): 39 s on 16 vCPUs (AMD EPYC).", "PBEsol+U single point with band energies, 2 runs (9 atoms, 300 k-points, spin-polarised): 12 s (bands at 68 k-points) and 19 s (bands at 151 k-points) on 16 vCPUs (AMD EPYC).", "PBEsol+U single point with band energies (9 atoms, 300 k-points, bands at 32 k-points, spin-polarised): 40 s on 4 vCPUs (AMD EPYC).", "PBEsol+U DFPT Γ-point phonons, permittivity and Born charges with their ground state (9 atoms, 180 k-points, 360-point k-mesh for the field's response in a reduced basis, spin-polarised): 3.5 min on 16 vCPUs (AMD EPYC).", "Together these used 84 vCPU-minutes."]}}